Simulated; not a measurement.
{"formula": "La3Mo2O10", "space_group": "P1", "property": "orbital make-up of the electronic states", "method": {"name": "r²SCAN+U (U = 2.7 eV on Mo), with Löwdin's projections of the states", "program": "our DFT code", "known_error": "In our tests on eleven compounds of Cr to Ni, VASP's U, which acts on other orbitals than our DFT code's, gave the d states 1 to 9 points more of the valence edge, in one made the lowest empty state another band's, and moved the d states' centre up by up to 0.4 eV and the anion's p down by up to 0.6 in the five where those were compared, while another choice of orbitals often changes a share by 10 to 60% of itself."}, "notes": ["Our DFT code projects the states on free atoms' orbitals, made orthogonal by Löwdin's method, and our own script averages over energy, so counts and shares are approximate.", "A shell's centre is the mean energy of the middle 80% of its filled states, over all its element's atoms, and its marks are the means around their 10% and 90% points. Its count includes its share of the bonds, so a formally empty shell has one too.", "What a shell has below the lowest energy that is counted, as in the 2s bands of N, O and F, is left out, so its count can be short.", "Energies are from the valence-band top, and states are counted down to −12 eV. A shell may have gaps between its marks, so its centre is a mean and needn't be a level. Weight in a distant band can pull a mark far out, and the centre too.", "The U lowers the filled states of the shell that it acts on and raises the empty ones, so these figures depend on its size.", "The shares of the highest filled and the lowest empty state are means over any states that are degenerate with them. Those within 0.3 eV can differ, since a flatter band nearby can outweigh that state.", "The rest of the states lies in shells that aren't named, such as most elements' outer s, or in no orbital, as between the atoms. Most metals' empty p shells aren't projected on, so their neighbours' counts and shares take in part of that weight.", "The d shell of La is wide enough to take in part of the neighbours' states, so its weight in the filled states can be too high.", "The f shell of La is empty in the free atom, so its count is mixed in from other states, and its weight in the filled states depends much on the projection.", "r²SCAN puts the empty f levels of La too low, so their share of the lowest empty states can be too high.", "The remaining notes are on the crystal's structure and ground state.", "The gap in r²SCAN+U may be too narrow, but a U on Mo or W can also open a gap in a crystal that is really a metal.", "r²SCAN+U can choose the wrong magnetic order, or give one to a crystal that really has none.", "A U can give moments to a compound with one d electron that really has none, as it does the metal SrVO₃, and VO₂, whose ions really pair."], "caution": "The crystal's structure or ground state is in some doubt; see the notes after the results.", "structure": {"cell": {"a": 5.535, "b": 6.474, "c": 7.045, "alpha": 83.44, "beta": 67.57, "gamma": 67.5}, "sites": [["La", "1a", 0, 0, 0], ["La", "1a", 0.2412, 0.4241, 0.2128], ["La", "1a", 0.6198, 0.216, 0.5926], ["Mo", "1a", 0.4391, 0.853, 0.3791], ["Mo", "1a", 0.8017, 0.5679, 0.8273], ["O", "1a", 0.1057, 0.378, 0.8891], ["O", "1a", 0.1176, 0.0571, 0.3198], ["O", "1a", 0.3618, 0.951, 0.6388], ["O", "1a", 0.3874, 0.5741, 0.4345], ["O", "1a", 0.4368, 0.7031, 0.0108], ["O", "1a", 0.5785, 0.1291, 0.2955], ["O", "1a", 0.666, 0.2957, 0.9007], ["O", "1a", 0.8085, 0.7143, 0.1947], ["O", "1a", 0.8523, 0.498, 0.5741], ["O", "1a", 0.8558, 0.8282, 0.7761]], "relaxed_in": "r²SCAN+U (U = 2.7 eV on Mo)", "starting_structure": "a calculated one from the Alexandria database"}, "values": {"filled_shells": {"La 5d": {"electrons_per_atom": 1.1, "centre_eV": -4.48, "lower_mark_eV": -6.3, "upper_mark_eV": -2.7}, "La 4f": {"electrons_per_atom": 0.2, "centre_eV": -3.3, "lower_mark_eV": -5.3, "upper_mark_eV": -2.1}, "Mo 4d": {"electrons_per_atom": 3.4, "centre_eV": -5.67, "lower_mark_eV": -6.6, "upper_mark_eV": -2.6}, "O 2p": {"electrons_per_atom": 4.8, "centre_eV": -3.96, "lower_mark_eV": -6.1, "upper_mark_eV": -2.3}}, "shares_within_0.3_eV_of_the_valence_band_top_percent": {"Mo 4d": 47, "O 2p": 43, "La 5d": 5, "La 4f": 2, "the rest": 4}, "shares_within_0.3_eV_of_the_conduction_band_bottom_percent": {"Mo 4d": 58, "O 2p": 28, "La 5d": 7, "La 4f": 3, "the rest": 4}, "shares_of_the_highest_filled_state_percent": {"Mo 4d": 46, "O 2p": 45, "La 5d": 4, "La 4f": 2, "the rest": 4}, "shares_of_the_lowest_empty_state_percent": {"Mo 4d": 59, "O 2p": 22, "La 5d": 13, "La 4f": 2, "the rest": 5}, "other_spins_edge_below_the_valence_band_top_eV": 1.89, "other_spins_edge_above_the_conduction_band_bottom_eV": 0.04, "top_and_bottom_have_opposite_spins": false}, "ground_state": {"method": "r²SCAN+U", "program": "our DFT code", "energy_above_hull_meV_per_atom": 47, "magnetic_order": "ferromagnetic", "kind_of_order_is_decided_in_this_method": false}, "notes_on_the_results": {"notes": ["The remaining notes are on the crystal's structure and ground state.", "Learned potentials relaxed some other structures of this formula and put them higher, and DFT didn't calculate them, so one may still be lower.", "The magnetic order is undecided, since the lowest states are too close to rank with confidence.", "The gap depends on the order: in r²SCAN+U and on the same k-points, another state, with opposed spins and no net moment, has a gap that is 0.07 eV wider.", "The electrons with a U may settle in several states, and this is the lowest that a search found in this cell."]}, "run_times": {"this_property": ["Our DFT code, r²SCAN+U single point with density of states (15 atoms, 120 k-points, 1,080-point k-mesh for the density of states, spin-polarised): 3.1 min on 16 vCPUs (AMD EPYC)."]}}